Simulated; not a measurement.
{"formula": "Ti2Ta4Al3C3", "space_group": "C2/c", "property": "electric field gradients and quadrupole couplings", "method": {"name": "r²SCAN", "program": "dft", "known_error": "In our tests on 74 crystals, 83 quadrupole couplings of various elements lay typically 10% from the measured ones, and within 25% four times in five, though small ones can be far off."}, "notes": ["The gradients are for atoms at rest. Vzz is the tensor's principal value of largest size. A coupling is the size of eQVzz/h, for the isotope's tabulated quadrupole moment Q (Stone, IAEA, INDC(NDS)-0833, 2021). A site's number counts its element's sites in the structure's order.", "Spin–orbit coupling is left out, which can move the gradients at and beside Ta. In our tests it moved some heavy elements' by next to nothing, and Bi's in Bi₂Se₃ by over half."], "caution": "Some of these results are doubtful; see the notes after them.", "values": {"sites": {"Ti": {"Vzz_1e21_V_per_m2": 1.72, "asymmetry": 0.23, "isotope": "49Ti", "quadrupole_coupling_size_MHz": 10.3, "highest_NQR_line_MHz": 2.19}, "Ta1": {"Vzz_1e21_V_per_m2": 11.3, "asymmetry": 0.12, "isotope": "181Ta", "quadrupole_coupling_size_MHz": 869, "highest_NQR_line_MHz": 186}, "Ta2": {"Vzz_1e21_V_per_m2": 11.3, "asymmetry": 0.13, "isotope": "181Ta", "quadrupole_coupling_size_MHz": 866, "highest_NQR_line_MHz": 185}, "Al1": {"Vzz_1e21_V_per_m2": -4.02, "asymmetry": 0.03, "Vzz_axis": "at 38° to its shortest bond (to Ti)", "isotope": "27Al", "quadrupole_coupling_size_MHz": 14.3, "highest_NQR_line_MHz": 4.28}, "Al2": {"Vzz_1e21_V_per_m2": -4.03, "asymmetry": 0.02, "Vzz_axis": "at 38° to its shortest bond (to Ti)", "isotope": "27Al", "quadrupole_coupling_size_MHz": 14.3, "highest_NQR_line_MHz": 4.29}, "C1": {"Vzz_1e21_V_per_m2": 0.36, "asymmetry": 0.44}, "C2": {"Vzz_1e21_V_per_m2": 0.28, "asymmetry": 0.75}}}, "structure": {"cell": {"a": 9.193, "b": 5.306, "c": 14.201, "beta": 102.46}, "sites": [["Ti", "8f", 0.0534, 0.0829, 0.9125], ["Ta", "8f", 0.1128, 0.4147, 0.0888], ["Ta", "8f", 0.2213, 0.4172, 0.4112], ["Al", "4e", 0, 0.5886, 0.25], ["Al", "8f", 0.164, 0.0805, 0.2503], ["C", "4c", 0.25, 0.25, 0], ["C", "8f", 0.0828, 0.2484, 0.5]], "relaxed_in": "r²SCAN", "starting_structure": "a calculated one from the Open Quantum Materials Database"}, "ground_state": {"method": "r²SCAN", "program": "dft", "energy_above_hull_meV_per_atom": 0, "magnetic_order": "none"}, "notes_on_the_results": {"notes": ["By Löwdin's projections, Al1's p orbital along the axis of Vzz holds 1.00 electrons, and the two across it 0.69 each on average; Al2's p orbital along the axis of Vzz holds 1.00 electrons, and the two across it 0.69 each on average. These counts move charge from anions to cations, so they compare only between sites with like neighbours, and to about 0.03 electron. In our tests such counts followed large changes of a gradient, but not always those of about 10%.", "At Ti, Ta1, Ta2, C1 and C2, a coarser mesh of k-points may change the gradient by up to a quarter, or by 0.04 × 10²¹ V/m² where it is small."]}, "run_times": {"this_property": ["r²SCAN single point with electric field gradients, 2 runs (24 atoms): 19 s (288 k-points) and 29 s (576 k-points) on 16 vCPUs (AMD EPYC).", "r²SCAN single point (24 atoms, 288 k-points): 27 s on 16 vCPUs (AMD EPYC).", "Together these used 20 vCPU-minutes."]}}